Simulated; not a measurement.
{"formula": "In2AsP", "space_group": "R3m", "property": "point defect", "of": {"defect": "Mg on In's site", "site": ["In", "3a", 0, 0, 0.4955]}, "method": {"name": "HSE06 supercell at one k-point, with the atoms held where r²SCAN+rVV10 left them after a search in PBEsol, and corrected for its size", "program": "VASP 6.6.1, with our DFT code for the band gap and the permittivities, and pydefect 0.10.1 for the correction", "known_error": "Only two deep acceptors' levels were checked, which were 0.06 and 0.13 eV deeper than measured."}, "notes": ["Only the nearest neighbours are listed, so longer bonds may be left out.", "A shallow level's depth isn't the hybrid's own, since the model takes its mass and permittivity from the study in r²SCAN."], "caution": "Some of these results are doubtful; see the notes after them.", "structure": {"cell": {"a": 4.23, "c": 20.728}, "sites": [["In", "3a", 0, 0, 0], ["In", "3a", 0, 0, 0.4955], ["As", "3a", 0, 0, 0.6224], ["P", "3a", 0, 0, 0.1231]], "relaxed_in": "r²SCAN+rVV10", "starting_structure": "a calculated one from the Alexandria database"}, "values": {"host_band_gap_eV": 0.83, "stable_charges": [0, -1], "transition_levels": [{"charges": "0/-1", "above_valence_band_eV": 0.02, "below_conduction_band_eV": 0.81, "kind": "shallow acceptor"}]}, "ground_state": {"method": "r²SCAN+rVV10", "program": "our DFT code", "energy_above_hull_meV_per_atom": 6, "magnetic_order": "none"}, "notes_on_the_results": {"notes": ["Charges from +1 to −1 were calculated, in a supercell of 48 atoms whose images lie 11.2 Å apart. There, at one mean-value k-point, away from Γ, VASP relaxed nine defect structures with PBEsol, and then, with r²SCAN+rVV10, the best at each charge that the defect held. A relaxation stops, often at its first step in the second functional, once it is predicted to gain under 4 meV more in the first or 8 meV in the second, and that gain is counted. One that runs out of steps may have up to 50 meV left. The size correction (after Kumagai and Oba) uses a static permittivity of 13.9 to 14.0 by axis. Across a direct gap of only 0.54 eV that permittivity may be too large, and so the correction too small. Of two sites it is on the one that is lowest at a charge of −1, by 0.13 eV in PBEsol. Its other charges were started only there, and on another site its levels may differ.", "VASP then ran HSE06 on two of the defect's structures and on the perfect cell, with the atoms held. Those are the states that were stable in r²SCAN or might become so, and the hybrid hasn't tested any other charge. The valence-band top is the perfect cell's highest level, moved by r²SCAN's step from its k-point to the true top, and the gap of 0.8 eV is HSE06's by our DFT code.", "As the Fermi level rises through the gap, the defect's charge goes from 0 to −1. (0/−1) is shallow: no deeper state of its hole was found, and a hydrogen-like model with a calculated band mass of 0.33 free-electron masses binds it by roughly 0.023 eV. No positive state was found to be stable in the gap.", "Counting from the valence-band top, the study from r²SCAN+rVV10's energies, in the same gap, has (0/−1) shallow, about 0.023 eV from the valence-band top by a hydrogen-like model.", "At a charge of −1, it has 3 P at 2.52 Å and 1 As at 2.58 Å, where In had 3 P at 2.57 Å and 1 As at 2.63 Å.", "In HSE06 some of the charge is in a band at a charge of 0, so that state is left out.", "These further numbers aren't settled. A state at a charge of 0 isn't counted, since some of the charge is in a band. If it is counted, then by HSE06's own states, at 0 and −1, (0/−1) lies 0.11 eV above the valence-band top. The energy of so spread a hole depends on the cell. At its one k-point, the perfect crystal's highest filled level lies 0.16 eV below the valence-band top, and the hole gains up to 0.10 eV by exchange with itself.", "Another form of this crystal is 4 meV per atom lower, so this one may be unstable to a distortion that this supercell can't hold.", "The remaining notes are on the crystal's structure and ground state.", "At its size, the gap in r²SCAN+rVV10 is typically 20 to 40% too narrow, by our tests, and can be under half the real one."]}, "run_times": {"this_property": ["Our DFT code, r²SCAN single point, 2 runs (4 atoms): 6 s (108 k-points) and 7 s (392 k-points) on 4 vCPUs (AMD EPYC).", "Our DFT code, r²SCAN single point with band energies, 5 runs (4 atoms): from 6 s (242 k-points, bands at 19 k-points) to 13 s (242 k-points, bands at 150 k-points) on 4 vCPUs (AMD EPYC), summing to 38 s.", "Our DFT code, HSE06 single point with band energies (4 atoms, 196 k-points, bands at 2 k-points): 26 s on 16 vCPUs (AMD EPYC).", "Our DFT code, r²SCAN DFPT Γ-point phonons, permittivity and Born charges with their ground state (4 atoms, 392 k-points, further k-points of its own for the field's response): 47 s on 16 vCPUs (AMD EPYC).", "pydefect, finite-size charge corrections, 9 runs: 2 to 3 s each on 4 vCPUs (AMD EPYC), summing to 22 s.", "Its runs, timed or not, include those on the perfect crystal, and the semilocal search for the defect's structures."]}}